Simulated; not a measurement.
{"formula": "La4Cu4O4Se3S", "space_group": "P4mm", "property": "spin–orbit splittings at the band edges", "method": {"name": "r²SCAN with spin–orbit coupling", "program": "dft", "known_error": "In our tests on 11 semiconductors with no atom heavier than tellurium, r²SCAN's split-off energies were typically 5% under the measured ones (in Carrier and Wei, arXiv:cond-mat/0403409), while its gaps are usually too narrow, and its spin splittings have had only one test against measurement (Sakano et al., arXiv:1205.3005)."}, "notes": ["The bands, and so the gap, were made self-consistent with spin–orbit coupling, with no atom moved.", "The remaining notes are on the crystal's structure and ground state.", "r²SCAN puts Cu's and Ag's filled d levels too high, so such a compound's gap is typically 0.6 to 1.1 eV too narrow, and can close."], "structure": {"cell": {"a": 5.717, "c": 8.737}, "sites": [["La", "1a", 0, 0, 0.0003], ["La", "1b", 0.5, 0.5, 0.0017], ["La", "2c", 0.5, 0, 0.2855], ["Cu", "4d", 0.2642, 0.2642, 0.634], ["O", "4d", 0.2501, 0.2501, 0.1433], ["Se", "1a", 0, 0, 0.4802], ["Se", "2c", 0.5, 0, 0.806], ["S", "1b", 0.5, 0.5, 0.4736]], "relaxed_in": "r²SCAN", "starting_structure": "a calculated one from the Materials Project"}, "values": {"r²SCAN_gap_without_the_coupling_eV": 1.87, "r²SCAN_gap_with_the_coupling_eV": 1.83, "valence_top_at": "Γ", "conduction_bottom_at": "Γ", "valence_spin_splitting_meV": 0, "valence_spin_splitting_coefficient_α_eV_Å": "under 0.05", "conduction_spin_splitting_meV": 0, "conduction_spin_splitting_coefficient_α_eV_Å": "under 0.05"}, "ground_state": {"method": "r²SCAN", "program": "dft", "energy_above_hull_meV_per_atom": 0, "magnetic_order": "none"}, "notes_on_the_results": {"notes": ["Without the coupling, neither edge is a threefold level that lies clear of the other bands, so no split-off energy is given.", "Spins at the valence edge: the band's two branches lie within 1 meV of each other. Near Γ they have no splitting that is linear in k, or one with a coefficient under 0.05 eV Å. The fit gives about 0.005, which is too small to be resolved here.", "Spins at the conduction edge: the band's two branches lie within 1 meV of each other. Near Γ they have no splitting that is linear in k, or one with a coefficient under 0.05 eV Å. The fit gives about 0.006, which is too small to be resolved here."]}, "run_times": {"this_property": ["r²SCAN+SOC single point with band energies (16 atoms, 36 k-points, with a search for the band edges over many further k-points): 60 s on 16 vCPUs (AMD EPYC)."]}}